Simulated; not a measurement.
{"formula": "Hf6NbBi2", "space_group": "P-62m", "property": "plasma frequency and Fermi velocity", "method": {"name": "r²SCAN", "program": "The DFT code and BoltzTraP2 26.3.1", "known_error": "In our tests on 28 metals, its plasma frequencies missed the measured ones by 13% in the median and were mostly too high, most of all in the magnets Fe and FeSn, at 1.7 and 2.6 times the measured."}, "notes": ["BoltzTraP2 interpolated the bands from 247 irreducible k-points. The sums over the Fermi surface are at 300 K, without spin–orbit coupling. The plasma frequency is Drude's, unscreened. All electrons are taken to have one mean free path λ, which isn't calculated. Correlations that make electrons heavier are left out."], "values": {"plasma_frequency_eV": 2.05, "rms_fermi_velocity_1e5_m_per_s": 2.15, "resistivity_times_mean_free_path_1e-16_ohm_m2": 27.3, "lowest_plasma_frequency_eV": 1.94, "highest_plasma_frequency_eV": 2.25, "resistivity_times_mean_free_path_along_best_axis_1e-16_ohm_m2": 23.0, "resistivity_times_mean_free_path_along_worst_axis_1e-16_ohm_m2": 30.1}, "structure": {"cell": {"a": 7.899, "c": 3.763}, "sites": [["Hf", "3f", 0.3869, 0, 0], ["Hf", "3g", 0.7523, 0, 0.5], ["Nb", "1a", 0, 0, 0], ["Bi", "2d", "1/3", "2/3", 0.5]], "relaxed_in": "r²SCAN", "starting_structure": "a calculated one from the Alexandria database"}, "ground_state": {"method": "r²SCAN", "program": "dft", "energy_above_hull_meV_per_atom": 47, "magnetic_order": "none"}, "notes_on_the_results": {"notes": ["The plasma frequency is 1.94 eV in the ab plane and 2.25 along c, with a root mean square of 2.05. On their own k-mesh, these sums have 0.79 states per eV and atom at the Fermi level.", "The resistivity times λ is 30.1 × 10⁻¹⁶ Ω m² in the ab plane and 23.0 along c, with a harmonic mean of 27.3."]}, "run_times": {"this_property": ["r²SCAN single point with band energies (9 atoms, 275 k-points, bands at 49 k-points): 18 s on 4 vCPUs (AMD EPYC).", "r²SCAN single point with band energies, 4 runs (9 atoms, 275 k-points): from 14 s (bands at 247 k-points) to 30 s (bands at 320 k-points) on 16 vCPUs, summing to 93 s.", "BoltzTraP2, band interpolation and Boltzmann transport, 3 runs (9 atoms, 6 bands): from 2 s (49 irreducible k-points) to 3 s (247 irreducible k-points) on 4 vCPUs (Intel Xeon), summing to 8 s.", "Together these used 27 vCPU-minutes."]}}